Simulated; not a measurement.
{"formula": "BiCmS3", "space_group": "Pnma", "property": "orbital make-up of the electronic states", "method": {"name": "r²SCAN, with Löwdin's projections of the states", "program": "our DFT code", "known_error": "In our tests on 61 crystals, our DFT code and VASP agreed within 0.05 eV on a centre and 1 point on a share nine times in ten, but another choice of orbitals often changes a share by 10 to 60% of itself, and typically moves a centre by 0.1 eV, or by 0.3 for an early metal's d and 0.7 for a metal's p."}, "notes": ["Our DFT code projects the states on free atoms' orbitals, made orthogonal by Löwdin's method, and our own script averages over energy, so counts and shares are approximate.", "A shell's centre is the mean energy of the middle 80% of its filled states, over all its element's atoms, and its marks are the means around their 10% and 90% points. Its count includes its share of the bonds, so a formally empty shell has one too.", "Energies are from the valence-band top, and states are counted down to −12 eV, or −17 for Bi 6s, Bi 6p, Cm 6d and S 3p. A shell may have gaps between its marks, so its centre is a mean and needn't be a level. Weight in a distant band can pull a mark far out, and the centre too.", "In reality the 5f states of Cm are much changed by spin–orbit coupling and by correlation, which are left out, so their figures are only a rough guide.", "The shares of the highest filled and the lowest empty state are means over any states that are degenerate with them. Those within 0.3 eV can differ, since a flatter band nearby can outweigh that state.", "The rest of the states lies in shells that aren't named, such as most elements' outer s, or in no orbital, as between the atoms. Most metals' empty p shells aren't projected on, so their neighbours' counts and shares take in part of that weight.", "The d shell of Cm is wide enough to take in part of the neighbours' states, so its weight in the filled states can be too high.", "These states are calculated without spin–orbit coupling, which would split Bi 6p.", "The remaining notes are on the crystal's structure and ground state.", "Nearly all the compounds of Cm from which the hull is built are copies of like elements' compounds, so a missing competing phase is likelier than usual.", "Without spin–orbit coupling, the gap in r²SCAN of a compound of Pb, Bi or Po can be far wider than the real one, as it is in PbTe and Bi₂Te₃.", "With spin–orbit coupling a gap in r²SCAN is usually too narrow, so it needn't be nearer the real one than the gap without.", "r²SCAN can choose the wrong magnetic order, or give one to a crystal that really has none."], "caution": "The crystal's structure or ground state is in some doubt; see the notes after the results.", "structure": {"cell": {"a": 11.009, "b": 4.05, "c": 10.912}, "sites": [["Bi", "4c", 0.1711, 0.25, 0.0338], ["Cm", "4c", 0.0099, 0.25, 0.6719], ["S", "4c", 0.1141, 0.25, 0.4381], ["S", "4c", 0.2773, 0.25, 0.6941], ["S", "4c", 0.4529, 0.25, 0.365]], "relaxed_in": "r²SCAN", "starting_structure": "a guess, made by putting other elements into another crystal's structure, with its cell estimated from like compounds, by learned potentials and a fit to DFT's volumes"}, "values": {"filled_shells": {"Bi 6s": {"electrons_per_atom": 1.9, "centre_eV": -10.09, "lower_mark_eV": -13.5, "upper_mark_eV": -3.8}, "Bi 6p": {"electrons_per_atom": 2.1, "centre_eV": null, "lower_mark_eV": null, "upper_mark_eV": -1.6}, "Cm 6d": {"electrons_per_atom": 1.9, "centre_eV": null, "lower_mark_eV": null, "upper_mark_eV": -1.0}, "Cm 5f": {"electrons_per_atom": 7.1, "centre_eV": -2.35, "lower_mark_eV": -2.8, "upper_mark_eV": -1.5}, "S 3p": {"electrons_per_atom": 4.6, "centre_eV": -2.18, "lower_mark_eV": -4.1, "upper_mark_eV": -0.7}}, "shares_within_0.3_eV_of_the_valence_band_top_percent": {"S 3p": 81, "Cm 5f": 8, "Cm 6d": 5, "Bi 6p": 2, "Bi 6s": 1, "the rest": 3}, "shares_within_0.3_eV_of_the_conduction_band_bottom_percent": {"Bi 6p": 56, "S 3p": 18, "Cm 5f": 7, "Cm 6d": 5, "the rest": 14}, "shares_of_the_highest_filled_state_percent": {"S 3p": 83, "Cm 5f": 8, "Cm 6d": 3, "Bi 6p": 2, "Bi 6s": 2, "the rest": 3}, "shares_of_the_lowest_empty_state_percent": {"Bi 6p": 58, "S 3p": 16, "Cm 5f": 5, "Cm 6d": 5, "the rest": 15}}, "ground_state": {"method": "r²SCAN", "program": "our DFT code", "energy_above_hull_meV_per_atom": 8, "magnetic_order": "antiferromagnetic"}, "notes_on_the_results": {"notes": ["Part of Bi 6p lies far down, among the s bands, which pull its lower mark down to −11.3 eV, and can pull its centre too, which comes out at −4.10 eV, so neither is given as a value.", "Part of Cm 6d lies far down, among the s bands, which pull its lower mark down to −12.0 eV, and can pull its centre too, which comes out at −3.98 eV, so neither is given as a value.", "The remaining notes are on the crystal's structure and ground state.", "The ground state's band edges weren't searched for again with spin–orbit coupling, so its gap with that may be too wide."]}, "run_times": {"this_property": ["Our DFT code, r²SCAN single point with density of states (40 atoms, 3×3×3 k-mesh, 175-point k-mesh for the density of states, spin-polarised): 5.6 min on 16 vCPUs (Intel Xeon)."]}}